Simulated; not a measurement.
{"formula": "Ba2ScAlSe5", "space_group": "Cmc2_1", "property": "Bader charges", "method": {"name": "r²SCAN+rVV10, with Bader's analysis of the density", "program": "our DFT code", "known_error": "In our tests on over 100 crystals, our DFT code's and VASP's mean charges of an element differed by 0.01 e in the median, and by about 0.3 e at most, in perchlorates, where our DFT code's match a calculation with all the electrons."}, "notes": ["Sites are numbered by element in the order of the structure's list, and are given only where an element's atoms differ by 0.05 e or more.", "A Bader charge is not an oxidation state: in a salt it's usually smaller, and in an alloy it also counts how the atoms share the space.", "Our own script averages the atoms' charges, and gives any maximum of the density on a bond between two like atoms of a non-metal or metalloid to those atoms.", "The remaining notes are on the crystal's structure and ground state.", "The gap in r²SCAN+rVV10 is typically 20 to 30% too narrow, by our tests."], "values": {"mean_charges_e": {"Ba": 1.45, "Sc": 1.81, "Al": 2.21, "Se": -1.38}, "charges_of_unlike_sites_e": {"Se1": -1.47, "Se2": -1.29, "Se3": -1.44, "Se4": -1.29, "Se5": -1.43}, "mean_basin_volumes_Å3": {"Ba": 26.5, "Sc": 11.1, "Al": 6.4, "Se": 36.2}}, "structure": {"cell": {"a": 4.107, "b": 18.557, "c": 13.191}, "sites": [["Ba", "4a", 0, 0.1207, 0], ["Ba", "4a", 0, 0.1304, 0.3662], ["Sc", "4a", 0, 0.2075, 0.661], ["Al", "4a", 0, 0.4378, 0.2542], ["Se", "4a", 0, 0.0498, 0.6521], ["Se", "4a", 0, 0.2955, 0.0291], ["Se", "4a", 0, 0.3124, 0.306], ["Se", "4a", 0, 0.3462, 0.6806], ["Se", "4a", 0, 0.5, 0.4079]], "relaxed_in": "r²SCAN+rVV10", "starting_structure": "a calculated one from the Alexandria database"}, "ground_state": {"method": "r²SCAN+rVV10", "program": "our DFT code", "energy_above_hull_meV_per_atom": 9, "magnetic_order": "none"}, "run_times": {"this_property": ["Our DFT code, r²SCAN+rVV10 single point with Bader charges (18 atoms, 80 k-points): 26 s on 16 vCPUs (AMD EPYC)."]}}